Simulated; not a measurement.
{"formula": "Sc10Ge3Si3", "space_group": "P-62m", "property": "electron–phonon coupling and superconductivity", "method": {"name": "Harmonic phonons and their coupling to the electrons by linear response in r²SCAN, without spin–orbit coupling, and then the isotropic Eliashberg equations, with an assumed μ* of 0.13, the conventional value (arXiv:cond-mat/9604124), which we take at the phonons' root mean square energy", "program": "dft", "known_error": "In our tests on 39 superconductors it gave 0.3 to 5.5 times the measured transition temperature, and typically 1.3 times, on 20 its λ was typically 1.5 times the value inferred from experiment, and a few metals that hardly superconduct, or don't, got transitions of up to 12 K."}, "notes": ["The mesh of phonons stands for a supercell 12 Å wide. The electrons' smearing of 0.4 eV, with which the phonons were calculated, can hide a weak charge-density wave. For the sums over the Fermi surface, the phonons and their coupling were interpolated onto a much denser mesh.", "A transition temperature of zero means that none was found down to 0.1 K."], "values": {"electron_phonon_coupling_lambda": 0.24, "lambda_by_the_element_that_moves": {"Sc": 0.15, "Ge": 0.05, "Si": 0.05}, "three_lowest_branches_share_of_lambda_percent": 15, "most_strongly_coupled_share_of_the_zone_that_gives_half_of_lambda_percent": 41, "superconducting_temperature_K": 0.0, "superconducting_temperature_at_other_mu_star_K": {"0.10": 0, "0.16": 0}, "superconducting_temperature_anisotropic_K": 0.0, "sommerfeld_coefficient_with_phonon_enhancement_mJ_per_K2_per_mol_of_formula_units": 27, "states_of_both_spins_at_fermi_level_per_eV_per_atom": 0.57, "plasma_energy_eV": 1.7, "root_mean_square_fermi_speed_1e6_m_per_s": 0.2, "coupling_weighted_logarithmic_mean_phonon_energy_meV": 21, "coupling_weighted_root_mean_square_phonon_energy_meV": 26, "lambda_times_mean_square_phonon_energy_meV2": 160, "phonon_energy_below_which_half_of_lambda_lies_meV": 23, "highest_phonon_energy_meV": 42}, "structure": {"cell": {"a": 7.91, "c": 5.869}, "sites": [["Sc", "3f", 0.2415, 0, 0], ["Sc", "3g", 0.7585, 0, 0.5], ["Sc", "4h", "1/3", "2/3", 0.2529], ["Ge", "3f", 0.606, 0, 0], ["Si", "3g", 0.3934, 0, 0.5]], "relaxed_in": "r²SCAN", "starting_structure": "a guess, made by putting other elements into another crystal's structure, and relaxing or resizing it with learned potentials"}, "ground_state": {"method": "r²SCAN", "program": "dft", "energy_above_hull_meV_per_atom": 0, "magnetic_order": "none"}, "notes_on_the_results": {"notes": ["With an eighth of the points on the mesh for the Fermi surface, λ comes out within 1%. The full mesh's density of states is within 3% of the converged one. The phonons' own mesh wasn't refined."]}, "run_times": {"this_property": ["r²SCAN single point (16 atoms, 36 k-points): 17 s on 4 vCPUs (Intel Xeon).", "r²SCAN single point (16 atoms, 441 k-points): 23 s on 16 vCPUs (Intel Xeon).", "r²SCAN relaxation (16 atoms, 175 k-points, 2 steps): 13 s on 16 vCPUs (Intel Xeon).", "r²SCAN DFPT electron–phonon coupling with its ground state, Boltzmann resistivity and Eliashberg equations (16 atoms, 6×6×6 k-mesh, 2×2×2 q-mesh, 14×14×14 fine k- and q-mesh): 23 min on 60 vCPUs (Intel Xeon).", "Together these used 23 vCPU-hours."]}}